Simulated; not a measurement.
{"series": "Pt on Ga's site in GaN, at each charge, as a scatterer of heat", "what_changes": "the charge", "about": "These values are gathered from the members' own records, and the series may have further members that aren't given here. A pair of members is compared in the methods that have both. The methods disagree on it if two put it in opposite orders, each by more than any stated margin, and it's otherwise too close to tell if one is within that margin. Signs are counted likewise. A percentage is null where the mean size is within the margin. Agreement between methods doesn't show that they're right.", "quantities": [{"quantity": "the thermal resistivity that 1e20 defects per cm³ add at 300 K, in m K/kW", "methods_and_checks": ["Each value is from VASP's force constants in that method, our T-matrix for one defect, and phono3py's Boltzmann equation, with our own sum over the three lowest branches. HSE06 and PBEsol take part of their force constants from r²SCAN, so the three aren't independent. Scattering by free carriers is left out, and for dopants that give them the measured added resistivity is typically four times r²SCAN's. For other impurities r²SCAN's is typically off by a factor of 1.6, either way. Both missed our pass mark of 1.5. Defects nearly always lower the conductivity, so the tally of signs says little here."], "members": [{"member": "a charge of 0", "r²SCAN": 6.69, "HSE06": 6.33, "PBEsol": 6.88}, {"member": "a charge of −1", "r²SCAN": 11.5, "HSE06": 11.8, "PBEsol": 12.4}], "agreement": {"all methods": {"on_each_member's_sign": {"agree": 2, "disagree": 0}, "on_each_pair's_order": {"agree": 1, "disagree": 0}}, "HSE06 against r²SCAN": {"on_each_member's_sign": {"agree": 2, "disagree": 0}, "on_each_pair's_order": {"agree": 1, "disagree": 0}, "mean_difference": -0.03, "mean_absolute_difference_as_percent_of_the_mean_size": 3.6, "mean_absolute_difference_in_changes_between_members_as_percent_of_their_mean_size": 13.7}, "PBEsol against r²SCAN": {"on_each_member's_sign": {"agree": 2, "disagree": 0}, "on_each_pair's_order": {"agree": 1, "disagree": 0}, "mean_difference": 0.545, "mean_absolute_difference_as_percent_of_the_mean_size": 6.0, "mean_absolute_difference_in_changes_between_members_as_percent_of_their_mean_size": 14.8}}}, {"quantity": "the fall in the conductivity, as a mean over directions, at 300 K with 1e20 defects per cm³, in per cent", "methods_and_checks": ["Each value is from VASP's force constants in that method, our T-matrix for one defect, and phono3py's Boltzmann equation, with our own sum over the three lowest branches. HSE06 and PBEsol take part of their force constants from r²SCAN, so the three aren't independent. Scattering by free carriers is left out, and for dopants that give them the measured added resistivity is typically four times r²SCAN's. For other impurities r²SCAN's is typically off by a factor of 1.6, either way. Both missed our pass mark of 1.5. Defects nearly always lower the conductivity, so the tally of signs says little here."], "members": [{"member": "a charge of 0", "r²SCAN": 61.3, "HSE06": 59.7, "PBEsol": 60.3}, {"member": "a charge of −1", "r²SCAN": 73.1, "HSE06": 73.5, "PBEsol": 73.3}], "agreement": {"margin": 1.0, "all methods": {"on_each_member's_sign": {"agree": 2, "disagree": 0}, "on_each_pair's_order": {"agree": 1, "disagree": 0}}, "HSE06 against r²SCAN": {"on_each_member's_sign": {"agree": 2, "disagree": 0}, "on_each_pair's_order": {"agree": 1, "disagree": 0}, "mean_difference": -0.6, "mean_absolute_difference_as_percent_of_the_mean_size": 1.5, "mean_absolute_difference_in_changes_between_members_as_percent_of_their_mean_size": 16.9}, "PBEsol against r²SCAN": {"on_each_member's_sign": {"agree": 2, "disagree": 0}, "on_each_pair's_order": {"agree": 1, "disagree": 0}, "mean_difference": -0.4, "mean_absolute_difference_as_percent_of_the_mean_size": 0.9, "mean_absolute_difference_in_changes_between_members_as_percent_of_their_mean_size": 10.2}}}, {"quantity": "the guest's mean stiffness against being moved alone, as a change in per cent from that of the atom that it replaces", "methods_and_checks": ["Each value is from VASP's force constants in that method, our T-matrix for one defect, and phono3py's Boltzmann equation, with our own sum over the three lowest branches. HSE06 and PBEsol take part of their force constants from r²SCAN, so the three aren't independent. Scattering by free carriers is left out, and for dopants that give them the measured added resistivity is typically four times r²SCAN's. For other impurities r²SCAN's is typically off by a factor of 1.6, either way. Both missed our pass mark of 1.5."], "members": [{"member": "a charge of 0", "r²SCAN": -47.0, "HSE06": -41.0, "PBEsol": -47.0}, {"member": "a charge of −1", "r²SCAN": -50.0, "HSE06": -49.0, "PBEsol": -48.0}], "agreement": {"margin": 2.0, "all methods": {"on_each_member's_sign": {"agree": 2, "disagree": 0}, "on_each_pair's_order": {"agree": 0, "disagree": 0, "too_close_to_tell": 1}}, "HSE06 against r²SCAN": {"on_each_member's_sign": {"agree": 2, "disagree": 0}, "on_each_pair's_order": {"agree": 1, "disagree": 0}, "mean_difference": 3.5, "mean_absolute_difference_as_percent_of_the_mean_size": 7.2, "mean_absolute_difference_in_changes_between_members_as_percent_of_their_mean_size": 166.7}, "PBEsol against r²SCAN": {"on_each_member's_sign": {"agree": 2, "disagree": 0}, "on_each_pair's_order": {"agree": 0, "disagree": 0, "too_close_to_tell": 1}, "mean_difference": 1.0, "mean_absolute_difference_as_percent_of_the_mean_size": 2.1, "mean_absolute_difference_in_changes_between_members_as_percent_of_their_mean_size": 66.7}}}]}